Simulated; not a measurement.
{"formula": "BaGaAlSe4", "space_group": "P4/nbm", "property": "dielectric response", "method": {"name": "r²SCAN perturbation theory for the field, and r²SCAN+rVV10 finite displacements for the vibrations, at 0 K", "program": "dft", "known_error": "In our tests against measurements, in r²SCAN, electronic permittivities of main-group and closed-shell compounds were typically 4% too high (65 crystals), and static ones under 20 were 4% off (85, mostly measured at room temperature)."}, "notes": ["The indices and the reflectance, at normal incidence, hold well below the gap and above the vibrations, and the polarisability is by Clausius and Mossotti's relation. A single permittivity is a mean over directions, and the single index and the reflectance follow from the mean electronic permittivity. The principal indices are listed lowest first, and the birefringence is their spread.", "Tensors have x along a and y in the plane of a and b, and a Born tensor is that of the atom at its site's listed position, with a row for each direction of the field.", "The listed frequencies are harmonic, at Γ and transverse, with each degenerate set given once. Stability away from Γ wasn't calculated.", "The remaining notes are on the crystal's structure and ground state.", "The gap in r²SCAN+rVV10 is typically 20 to 30% too narrow, by our tests."], "values": {"static_permittivity": 8.59, "electronic_permittivity": 5.18, "ionic_permittivity": 3.4, "refractive_index": 2.28, "principal_refractive_indices": [2.209, 2.209, 2.406], "birefringence": 0.197, "reflectance_below_the_gap": 0.152, "electronic_polarisability_Å3_per_formula_unit": 27.8, "static_permittivity_tensor": [[7.88, 0, 0], [0, 7.88, 0], [0, 0, 10.0]], "electronic_permittivity_tensor": [[4.88, 0, 0], [0, 4.88, 0], [0, 0, 5.79]], "born_charges_e": [{"site": "Ba", "mean": 2.65, "tensor": [[3.01, 0, 0], [0, 3.01, 0], [0, 0, 1.92]]}, {"site": "Ga", "mean": 2.67, "tensor": [[2.03, 0, 0], [0, 2.03, 0], [0, 0, 3.96]]}, {"site": "Al", "mean": 2.16, "tensor": [[1.77, 0, 0], [0, 1.77, 0], [0, 0, 2.92]]}, {"site": "Se", "mean": -1.87, "tensor": [[-1.7, 0.27, -0.29], [0.27, -1.7, 0.29], [-0.21, 0.21, -2.2]]}], "infrared_active_frequencies_cm-1": [72, 88, 102, 132, 162, 216, 241, 347, 397], "permittivity_that_each_adds": [0.47, 0.55, 0.23, 0.67, 0.01, 0.26, 0.81, 0.29, 0.11], "other_optical_frequencies_cm-1": [33, 52, 67, 81, 98, 100, 109, 110, 120, 121, 159, 177, 185, 207, 209, 225, 248, 364, 388], "highest_polar_longitudinal_frequency_cm-1": 411}, "structure": {"origin_choice": 2, "cell": {"a": 8.032, "c": 6.203}, "sites": [["Ba", "2a", 0.25, 0.25, 0], ["Ga", "2d", 0.75, 0.25, 0.5], ["Al", "2c", 0.75, 0.25, 0], ["Se", "8m", 0.0876, 0.9124, 0.2482]], "relaxed_in": "r²SCAN+rVV10", "starting_structure": "a calculated one, made by putting other elements into a structure from the Materials Project or the Crystallography Open Database and relaxing it with the learned potential PET-OMat"}, "ground_state": {"method": "r²SCAN+rVV10", "program": "dft", "energy_above_hull_meV_per_atom": 6, "magnetic_order": "none"}, "notes_on_the_results": {"notes": ["Of the 3.40 that the ions add to the mean permittivity, 0.81 comes from the vibration at 241 cm⁻¹ (kinetic energy 60% Ga and 34% Se), 0.67 from that at 132 cm⁻¹ (79% Se and 19% Ba) and 0.55 from that at 88 cm⁻¹ (40% Ba, 33% Se and 27% Ga). The lowest vibration that adds 0.1 or more is at 72 cm⁻¹ (73% Ba and 22% Se), and adds 0.47. The polar vibrations' mean frequency, weighted by what each adds and taken over inverse squares, is 117 cm⁻¹.", "The lowest optical vibration's kinetic energy is 72% Ba and 28% Se, and the highest one's 82% Al and 11% Se.", "The structure's symmetry forbids piezoelectricity."]}, "run_times": {"this_property": ["r²SCAN+rVV10 finite-difference Γ-point phonons with their ground state (14 atoms, 48 k-points): 61 s on 16 vCPUs (AMD EPYC).", "r²SCAN DFPT permittivity and Born charges with their ground state (14 atoms, 48 k-points, further k-points of its own for the field's response): 17 s on 16 vCPUs (AMD EPYC).", "Together these used 21 vCPU-minutes."]}}